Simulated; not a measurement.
{"formula": "HgZnTe2", "space_group": "Pmn2_1", "property": "lattice thermal conductivity", "of": {"temperature_K": 600}, "method": {"name": "the phonons' Boltzmann equation with three-phonon, four-phonon and isotope scattering, and wave-like tunnelling between branches, on forces from r²SCAN+rVV10", "program": "The DFT code, phono3py 4.13 and FourPhonon 1.3, with our own scripts for the force constants", "known_error": "In our tests near 300 K, some in PBEsol, crystals that were too anharmonic for this method or had imaginary modes came out at 0.3 to 4 times the measured value."}, "notes": ["Hg and Zn are ordered here on sites with like surroundings, over which a real sample may mix them at random. The conductivity is the ordered model's. Scattering by disorder is left out, so the disordered alloy's may be several times lower, above all where it mixes unlike masses.", "An element's sites are numbered in the order in which the structure lists them.", "Wavevectors q are in the reciprocal axes of the conventional cell.", "The values leave out spin–orbit coupling.", "The remaining notes are on the crystal's structure and ground state.", "The ground state's two gaps alone don't show whether spin–orbit coupling has inverted the bands.", "With spin–orbit coupling a gap in r²SCAN+rVV10 is usually too narrow, unless the bands are inverted, so it needn't be nearer the real one than the gap without."], "caution": "Some of these results are doubtful; see the notes after them.", "values": {"conductivity_W_per_m_K": null}, "structure": {"cell": {"a": 4.429, "b": 7.731, "c": 7.295}, "sites": [["Hg", "2a", 0, 0.0959, 0], ["Zn", "2a", 0, 0.421, 0.4995], ["Te", "2a", 0, 0.0993, 0.6144], ["Te", "2a", 0, 0.4362, 0.1357]], "relaxed_in": "r²SCAN+rVV10", "starting_structure": "a calculated one from the Alexandria database"}, "ground_state": {"method": "r²SCAN+rVV10", "program": "dft", "energy_above_hull_meV_per_atom": 18, "magnetic_order": "none"}, "notes_on_the_results": {"notes": ["The conductivity isn't settled, since in displacements as large as thermal motion's at 600 K the cubic forces are 34.9% of the harmonic ones, and we trust force constants of the lattice at rest only up to 30%. The fitted force constants give no imaginary phonon.", "Its phonons' widths are on average 11.9% of their frequencies, where we trust this perturbation theory only up to 8%. Without four-phonon scattering, whose calculated rates are unsure once they are so high, the mean width would be 6.0%. The solution itself came to 0.49 W/(m K), as a mean over directions. That and the figures below may be far off, and count as no values. In our tests, crystals that were too anharmonic mostly came out at 0.4 to 0.9 times their measured conductivities, but CuI at 4 times. The force constants were fitted to the forces in 178 randomly displaced supercells, with Born charges found by perturbation theory with r²SCAN.", "By direction, the solution came to 0.59 W/(m K) along a, 0.41 along b and 0.48 along c.", "The heat capacity is 1.32 MJ/(m³ K). In displacements as large as classical thermal motion's, the cubic forces are 35% of the harmonic ones. The strongest bonds set that figure, which says little of a loosely held atom. Over all the modes, most of which carry little heat, the phonons' widths are on average 11.9% of their frequencies, and would be 6.0% without four-phonon scattering. Four-phonon collisions make 46% of the scattering of those that carry the heat.", "Half of the heat is carried by phonons below 45 cm⁻¹, and nine tenths below 81, in a spectrum that reaches 191. Half is carried by free paths of over 4.3 nm, in modes that hold 2.2% of the heat capacity. Half is carried by phonons that are faster than 1.4 km/s, and half by those that live longer than 2.7 ps. These medians follow whichever modes still carry the heat, so more scattering can raise them.", "By frequency, in steps of 10 cm⁻¹ from zero, the shares of the heat are 11, 15, 11, 9, 8, 15, 12, 9 and 5%, with 5% above 90. By branch, counted from the lowest at each wavevector, the first 6 carry 8, 13, 5, 12, 6 and 5%, and the other 18 together 51%.", "These are the 8 modes with the largest shares of the heat on this mesh of 1,377 wavevectors, each with its number of equivalent wavevectors, its frequency, speed and lifetime, and their joint share: branch 4 at q = (0, 1/9, 0), ×2, 15 cm⁻¹, 3.1 km/s, 30 ps, 3.3%; branch 2 at q = (1/17, 0, 0), ×2, 7 cm⁻¹, 1.5 km/s, 130 ps, 2.9%; branch 4 at q = (0, 0, 1/9), ×2, 18 cm⁻¹, 3.2 km/s, 18 ps, 2.4%; branch 4 at q = (0, 1/9, 1/9), ×4, 21 cm⁻¹, 2.7 km/s, 12 ps, 1.8%; branch 2 at q = (0, 1/9, 0), ×2, 7 cm⁻¹, 1.5 km/s, 62 ps, 1.6%; branch 2 at q = (1/17, 1/9, 0), ×4, 10 cm⁻¹, 1.4 km/s, 37 ps, 1.4%; branch 1 at q = (0, 0, 1/9), ×2, 7 cm⁻¹, 1.2 km/s, 68 ps, 1.4%; branch 2 at q = (0, 0, 1/9), ×2, 7 cm⁻¹, 1.3 km/s, 55 ps, 1.3%. The modes nearest Γ also stand for the longer waves that the mesh misses, so their shares, and those of the lowest frequencies, depend on the mesh. The four-phonon rates are sampled at random, so the lifetime and share of a mode that is scattered mostly that way can be far off.", "It would be 91% higher without four-phonon scattering, the same with one isotope of each element, and 1% lower by relaxation times, which treat every collision as resisting the flow. Tunnelling between modes gives 23% of it, or 0.11 W/(m K), which is left out of the shares of the heat above. Our own correction for the longest sound waves, which phono3py's mesh samples poorly, gives 7% of the conductivity. In grains of 100 nm, whose walls scatter every phonon, it is 0.44 W/(m K), or 90% as much. That includes 0.11 W/(m K) of tunnelling, which was calculated again with the walls' scattering added to the modes' widths. Of the heat in those grains, tunnelling aside, half is carried below 51 cm⁻¹ and nine tenths below 83, and the lowest three branches carry 21%. With tunnelling, the conductivity within such a grain is 0.54 W/(m K) along a, 0.36 along b and 0.43 along c. Tunnelling isn't calculated again for the mean values without four-phonon scattering and with one isotope of each element, but is held at 0.11 W/(m K).", "By the fitted force constants, the lowest optical mode at Γ is 11 cm⁻¹, moving the atoms mostly along a, with 74% of its kinetic energy on Hg and 26% on Te (25% on Te1); and the lowest mode of the waves that double the cell, at q = (0, 1/2, 0), is 15 cm⁻¹, moving the atoms mostly along a, with 76% of its kinetic energy on Hg and 24% on Te (24% on Te1). Under 40 cm⁻¹ the fit can be off by tens of cm⁻¹, and can hide a weak instability. A mode can be low because its atoms are heavy, so these shares needn't show which atom is held most loosely.", "At 600 K its phonons are strongly damped. Heat then also shifts their frequencies, which is left out, and can change the value by a third or more.", "A separate calculation of its harmonic spectrum, by frozen waves, found no imaginary mode at its own wavevectors.", "The remaining notes are on the crystal's structure and ground state.", "Another structure of this formula, one built by analogy in space group I-42d, lies 16 meV per atom below the crystal.", "In r²SCAN+rVV10, a gap as narrow as this crystal's is often half the real one, or less."]}, "run_times": {"this_property": ["Drawing of randomly displaced supercells: 1 s on 4 vCPUs (AMD EPYC).", "r²SCAN+rVV10 single point, 182 runs: from 13 s (32 atoms, 18 k-points) to 97 s (40 atoms, 36 k-points) on 16 vCPUs, summing to 94 min.", "r²SCAN DFPT permittivity and Born charges with their ground state (8 atoms, 160 k-points, further k-points of its own for the field's response): 64 s on 16 vCPUs (Intel Xeon).", "phono3py and FourPhonon, phonon Boltzmann transport with three-phonon scattering and randomly sampled four-phonon processes, after a fit of force constants to given forces (8 atoms, 1,377 three-phonon q-points): 4.7 min on 16 vCPUs (AMD EPYC).", "Together these used 27 vCPU-hours."]}}